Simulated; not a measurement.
{"formula": "FeRh4CuIn2", "space_group": "P4/mmm", "property": "pair of antisites", "of": {"defect": "Cu and Fe on each other's sites", "charge": 0}, "method": {"name": "r²SCAN supercell, relaxed in a fixed cell", "program": "dft", "known_error": "It wasn't checked against measurement; in our tests larger cells changed it by up to 0.52 eV, and may change it by more where the two atoms aren't neighbours or leave their sites."}, "notes": ["An element's sites are numbered in the order in which the structure lists them.", "The remaining notes are on the crystal's structure and ground state.", "r²SCAN puts the magnetic metals Cr, Fe and Co too low in energy beside many of their compounds, so one that has been made can seem unstable, most of all where that element is among its competing phases.", "r²SCAN can give a metal moments that are too large, or that the real one lacks, and can choose the wrong order."], "values": {"energy_to_exchange_two_nearby_atoms_eV": 0.01}, "structure": {"cell": {"a": 4.365, "c": 6.199}, "sites": [["Fe", "1a", 0, 0, 0], ["Rh", "4i", 0, 0.5, 0.2475], ["Cu", "1d", 0.5, 0.5, 0.5], ["In", "1b", 0, 0, 0.5], ["In", "1c", 0.5, 0.5, 0]], "relaxed_in": "r²SCAN", "starting_structure": "a calculated one from the Open Quantum Materials Database"}, "ground_state": {"method": "r²SCAN", "program": "dft", "energy_above_hull_meV_per_atom": 24, "magnetic_order": "ferromagnetic"}, "notes_on_the_results": {"notes": ["Two nearby atoms of unlike elements, from among Cu, Fe, In and Rh, were exchanged in a ferromagnetic supercell of 64 atoms that repeats every 10.7 Å, and all atoms were relaxed in the fixed cell.", "The cheapest pair is Cu–Fe (4.37 Å), whose exchange takes 0.01 eV.", "The mean distance to the atoms that were nearest to each site goes from 2.69 to 2.65 Å with Fe on Cu's site (8 Rh) and from 2.67 to 2.70 Å with Cu on Fe's site (8 Rh).", "The exchanged atoms' moments: Fe +3.5 μB, against +3.5 on its own site. Each is counted in a sphere whose size follows the atom's shortest bond, so part of a change can come from that. It changes the crystal's net moment by +0.23 μB.", "A learned potential (PET-OMat) gave DFT its first guesses, and found no other low minimum by pushing the atoms around this pair, leaving aside any in which it goes back. Also relaxed: Fe–In2 (3.09 Å), 0.04 eV higher; Cu–In2 (3.10 Å), 0.32 eV higher; Cu–In1 (3.09 Å), 0.39 eV higher; Fe–In1 (3.10 Å), 0.56 eV higher. Part of that comparison is only on the relaxation's coarser k-points. Further pairs were relaxed only with that potential, which puts Cu–Rh (2.69 Å), Fe–Rh (2.67 Å), In2–Rh (2.67 Å) and In1–Rh (2.69 Å) higher, though it can misrank them."]}, "run_times": {"this_property": ["The learned potential PET-OMat, relaxations of a supercell with an antisite pair (64 atoms, 9 defect positions): 37 s on 16 vCPUs (AMD EPYC).", "r²SCAN relaxation in a fixed cell, 6 runs (64 atoms, 3×3×3 k-mesh, spin-polarised): from 81 s (4 steps) to 2.9 min (3 steps) on 16 vCPUs, summing to 14 min.", "r²SCAN single point, 12 runs (spin-polarised): from 13 s (8 atoms, 1,536 k-points) to 9.3 min (64 atoms, 192 k-points) on 16 vCPUs, summing to 28 min.", "r²SCAN single point (8 atoms, 216 k-points, spin-polarised): 12 s on 4 vCPUs (Intel Xeon).", "Together these used 11 vCPU-hours.", "Its runs, timed or not, include those on the perfect crystal."]}}